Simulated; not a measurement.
{"formula": "La3YMg", "space_group": "C2/m", "property": "orbital make-up of the electronic states", "method": {"name": "r²SCAN, with Löwdin's projections of the states", "program": "our DFT code", "known_error": "In our tests on 61 crystals, our DFT code and VASP agreed within 0.05 eV on a centre and 1 point on a share nine times in ten, but another choice of orbitals often changes a share by 10 to 60% of itself, and typically moves a centre by 0.1 eV, or by 0.3 for an early metal's d and 0.7 for a metal's p."}, "notes": ["Our DFT code projects the states on free atoms' orbitals, made orthogonal by Löwdin's method, and our own script averages over energy, so counts and shares are approximate.", "A shell's centre is the mean energy of the middle 80% of its filled states, over all its element's atoms, and its marks are the means around their 10% and 90% points. Its count includes its share of the bonds, so a formally empty shell has one too.", "Energies are from the Fermi level, and states are counted down to −12 eV, or −17 for La 5d and Y 4d. A shell may have gaps between its marks, so its centre is a mean and needn't be a level. Weight in a distant band can pull a mark far out, and the centre too.", "Densities of states are of both spins, and are converged to about 5%, except beside narrow peaks and in dips. Those at the Fermi level are averaged over about 0.1 eV, so beside a steep edge they take in its tail.", "The rest of the states lies in shells that aren't named, such as most elements' outer s, or in no orbital, as between the atoms. Most metals' empty p shells aren't projected on, so their neighbours' counts and shares take in part of that weight.", "The d shells of La and Y are wide enough to take in part of the neighbours' states, so their weight in the filled states and at the Fermi level can be too high.", "The f shell of La is empty in the free atom, so its count is mixed in from other states, and its weight in the filled states and at the Fermi level depends much on the projection.", "The remaining notes are on the crystal's structure and ground state.", "r²SCAN can give a metal moments that are too large, or that the real one lacks, and can choose the wrong order."], "structure": {"cell": {"a": 20.388, "b": 3.836, "c": 9.086, "beta": 104.11}, "sites": [["La", "4i", 0.0082, 0, 0.2852], ["La", "4i", 0.1861, 0, 0.3754], ["La", "4i", 0.4008, 0, 0.9711], ["Y", "4i", 0.211, 0, 0.8344], ["Mg", "4i", 0.3953, 0, 0.4113]], "relaxed_in": "r²SCAN", "starting_structure": "a calculated one from the Alexandria database"}, "values": {"filled_shells": {"La 5d": {"electrons_per_atom": 2.5, "centre_eV": -0.96, "lower_mark_eV": -2.1, "upper_mark_eV": -0.2}, "La 4f": {"electrons_per_atom": 0.1, "centre_eV": -0.62, "lower_mark_eV": -1.5, "upper_mark_eV": -0.1}, "Y 4d": {"electrons_per_atom": 2.0, "centre_eV": -0.9, "lower_mark_eV": -2.0, "upper_mark_eV": -0.2}}, "states_at_the_fermi_level_per_eV_per_atom": 0.86, "mean_states_per_eV_per_atom_in_ranges_from_the_fermi_level": {"−1.5 to 0 eV": 1.26, "−0.3 to 0 eV": 1.0, "0 to 0.3 eV": 0.95, "0 to 1.5 eV": 1.47}, "shares_at_the_fermi_level_percent": {"La 5d": 59, "Y 4d": 19, "La 4f": 7, "the rest": 15}, "states_at_the_fermi_level_per_eV_per_atom_of_its_element": {"La 5d": 0.85, "La 4f": 0.097, "Y 4d": 0.81}}, "ground_state": {"method": "r²SCAN", "program": "our DFT code", "energy_above_hull_meV_per_atom": 28, "magnetic_order": "ferrimagnetic"}, "notes_on_the_results": {"notes": ["Within 1.5 eV of the Fermi level the density of states, per eV and atom and averaged over about 0.1 eV, is highest (2.60) at the upper end of that range. Within 1.5 eV of the Fermi level it is lowest (0.86) at the Fermi level."]}, "run_times": {"this_property": ["Our DFT code, r²SCAN single point with density of states, 2 runs (10 atoms, 400 k-points, 2,312-point k-mesh for the density of states, spin-polarised): 4.4 to 6.0 min each on 16 vCPUs (AMD EPYC)."]}}